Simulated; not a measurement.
{"formula": "ZnCrO4", "space_group": "Cmcm", "property": "spin–orbit splittings at the band edges", "method": {"name": "r²SCAN with spin–orbit coupling", "program": "dft", "known_error": "In our tests on 11 semiconductors with no atom heavier than tellurium, r²SCAN's split-off energies were typically 5% under the measured ones (in Carrier and Wei, arXiv:cond-mat/0403409), while its gaps are usually too narrow, and its spin splittings have had only one test against measurement (Sakano et al., arXiv:1205.3005)."}, "notes": ["The bands, and so the gap, were made self-consistent with spin–orbit coupling, with no atom moved.", "The crystal has an inversion, which with time reversal keeps every level twofold, so no band's spins are split.", "Coordinates of k are in the reciprocal axes of the conventional cell.", "The remaining notes are on the crystal's structure and ground state.", "The gap in r²SCAN is typically 20 to 30% too narrow, by our tests."], "values": {"r²SCAN_gap_without_the_coupling_eV": 2.24, "r²SCAN_gap_with_the_coupling_eV": 2.23, "valence_top_at": "zone-boundary point k = (0, 1, 0)", "conduction_bottom_at": "zone-boundary point k = (0, 1, 0)", "valence_spin_splitting_meV": 0, "valence_spin_splitting_coefficient_α_eV_Å": 0, "conduction_spin_splitting_meV": 0, "conduction_spin_splitting_coefficient_α_eV_Å": 0}, "structure": {"cell": {"a": 5.503, "b": 8.281, "c": 6.279}, "sites": [["Zn", "4a", 0, 0, 0], ["Cr", "4c", 0, 0.3587, 0.25], ["O", "8f", 0, 0.2461, 0.0412], ["O", "8g", 0.2481, 0.974, 0.25]], "relaxed_in": "r²SCAN", "starting_structure": "a calculated one from the Materials Project"}, "ground_state": {"method": "r²SCAN", "program": "dft", "energy_above_hull_meV_per_atom": 0, "magnetic_order": "none"}, "notes_on_the_results": {"notes": ["Without the coupling, neither edge is a threefold level that lies clear of the other bands, so no split-off energy is given."]}, "run_times": {"this_property": ["r²SCAN+SOC single point with band energies (12 atoms, 60 k-points, with a search for the band edges over many further k-points): 8 s on 16 vCPUs (AMD EPYC)."]}}